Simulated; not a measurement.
{"material": "amorphous Nb₀.₈Ti₀.₂O₂.₀₆N₀.₂₃ on 4H-SiC", "family": "amorphous insulators on GaN and silicon carbide", "design": {"channel": "4H-SiC", "host": "Nb", "guest": "Ti", "share": 0.2, "nitrogen": 0.1}, "what": "one periodic stack of amorphous Nb₀.₈Ti₀.₂O₂.₀₆N₀.₂₃ and 4H-SiC(0001), with two interfaces", "formula": "Nb24Ti6C120H24N8O72Si120", "method": "Quenched from the melt with the learned potential PET-MAD, and partly relaxed in r²SCAN with the channel's inner planes held. The barriers use this stack's line-up, HSE06 edges for the channel, and dielectric-dependent PBE0 edges for the vibrating glass. The channel is two mirrored halves, whose backs are capped with hydrogen and face each other across a gap.", "check_against_measurements": {"summary": "Barriers for holes were compared with 18 photoemission values from three groups, mostly of simple oxides on GaN. A change of insulator within one group's values was 0.63 eV off, against 1.03 eV for predicting no change, but among the metal oxides alone it was hardly better than predicting no change. Barriers for electrons failed the same check (1.6 eV off, no better than no change), and oxynitrides, the interface's own dipole and the other properties are unchecked.", "properties": {"barrier for holes": {"bar": "missed, with an error in a change of 0.63 eV, where 0.5 was allowed and predicting no change gives 1.03", "least_change_taken_as_resolved": "0.65 eV"}}, "failed": {"barrier for electrons": "an error in a change of 1.63 eV, against a bar of 0.50 and 1.60 for predicting no change"}}, "known_limit": "Against 12 measured cases on GaN and SiC, ten of this method's conduction edges were within about 0.8 eV, as often high as low. MgO's was about 3 eV too low, and that of an oxide of Al and Ti 1.5 eV too high. So a change in the barrier for electrons between insulators was no better than predicting none.", "caveats": ["By our own rule, a cell is partly crystallised if its cations' strongest Bragg peak is over half a perfect crystal's. Glassy ones have 0.15 to 0.4 of it, and some lie between.", "The hybrid's gaps of these glasses can miss those of real films by about 2 eV either way. Silica's is 9.9 eV against a measured 8.9 (Afanas'ev and Stesmans, 2000), and MgO's barriers on GaN are 2.3 eV for holes and 0.1 for electrons, against a measured 1.2 and 2.8 (Supardan and colleagues, 2019)."], "quench_ps": 13.8, "partly_crystallised": false, "strongest_bragg_peak_of_the_cations": 0.359, "barriers_ev": {"electrons": -0.22, "holes": 1.471}, "r2scan_gap_at_one_k_point_ev": 1.215, "largest_force_left_ev_angstrom": 0.078, "structure_from_learned_potential": {"lattice_angstrom": [[9.228, 5.328, 0.0], [-9.228, 5.328, 0.0], [0.0, 0.0, 48.877]], "sites_fractional": [["Si", 0.9993, 0.501, 0.5598], ["Si", 0.17, 0.8395, 0.5602], ["Si", 0.0009, 0.0028, 0.5611], ["Si", 0.1667, 0.3385, 0.56], ["Si", 0.3348, 0.6681, 0.5601], ["Si", 0.3387, 0.1724, 0.5606], ["Si", 0.4967, 0.5013, 0.5598], ["Si", 0.6683, 0.8347, 0.565], ["Si", 0.4993, 0.0018, 0.5608], ["Si", 0.6669, 0.34, 0.5596], ["Si", 0.8388, 0.6716, 0.5607], ["Si", 0.8359, 0.17, 0.5605], ["C", 0.1676, 0.6702, 0.5483], ["C", 0.3349, 0.004, 0.5473], ["C", 0.1685, 0.1701, 0.5487], ["C", 0.3329, 0.5023, 0.5465], ["C", 0.5037, 0.8359, 0.549], ["C", 0.5005, 0.3374, 0.5466], ["C", 0.6684, 0.6696, 0.5496], ["C", 0.8321, 0.0003, 0.5489], ["C", 0.6679, 0.1703, 0.5487], ["C", 0.835, 0.5043, 0.5474], ["C", 0.0029, 0.8377, 0.5474], ["C", 0.9997, 0.335, 0.5469], ["Si", 0.1669, 0.6674, 0.5093], ["Si", 0.3334, 0.0006, 0.509], ["Si", 0.1669, 0.1671, 0.5096], ["Si", 0.3332, 0.5002, 0.5087], ["Si", 0.5015, 0.8338, 0.5099], ["Si", 0.4998, 0.3339, 0.5087], ["Si", 0.667, 0.6679, 0.51], ["Si", 0.8324, 0.9993, 0.5099], ["Si", 0.6668, 0.1671, 0.5095], ["Si", 0.8335, 0.5009, 0.509], ["Si", 0.0005, 0.8342, 0.5091], ["Si", 0.9998, 0.3333, 0.5088], ["C", 0.1667, 0.5, 0.4964], ["C", 0.3333, 0.8333, 0.4964], ["C", 0.1667, 1.0, 0.4964], ["C", 0.3333, 0.3333, 0.4964], ["C", 0.5, 0.6667, 0.4964], ["C", 0.5, 0.1667, 0.4964], ["C", 0.6667, 0.5, 0.4964], ["C", 0.8333, 0.8333, 0.4964], ["C", 0.6667, 1.0, 0.4964], ["C", 0.8333, 0.3333, 0.4964], ["C", 0.0, 0.6667, 0.4964], ["C", 0.0, 0.1667, 0.4964], ["Si", 0.1667, 0.5, 0.4576], ["Si", 0.3333, 0.8333, 0.4576], ["Si", 0.1667, 1.0, 0.4576], ["Si", 0.3333, 0.3333, 0.4576], ["Si", 0.5, 0.6667, 0.4576], ["Si", 0.5, 0.1667, 0.4576], ["Si", 0.6667, 0.5, 0.4576], ["Si", 0.8333, 0.8333, 0.4576], ["Si", 0.6667, 1.0, 0.4576], ["Si", 0.8333, 0.3333, 0.4576], ["Si", 0.0, 0.6667, 0.4576], ["Si", 0.0, 0.1667, 0.4576], ["C", 0.1667, 0.6667, 0.4447], ["C", 0.3333, 0.0, 0.4447], ["C", 0.1667, 0.1667, 0.4447], ["C", 0.3333, 0.5, 0.4447], ["C", 0.5, 0.8333, 0.4447], ["C", 0.5, 0.3333, 0.4447], ["C", 0.6667, 0.6667, 0.4447], ["C", 0.8333, 0.0, 0.4447], ["C", 0.6667, 0.1667, 0.4447], ["C", 0.8333, 0.5, 0.4447], ["C", 0.0, 0.8333, 0.4447], ["C", 0.0, 0.3333, 0.4447], ["Si", 0.1667, 0.6667, 0.4061], ["Si", 0.3333, 0.0, 0.4061], ["Si", 0.1667, 0.1667, 0.4061], ["Si", 0.3333, 0.5, 0.4061], ["Si", 0.5, 0.8333, 0.4061], ["Si", 0.5, 0.3333, 0.4061], ["Si", 0.6667, 0.6667, 0.4061], ["Si", 0.8333, 0.0, 0.4061], ["Si", 0.6667, 0.1667, 0.4061], ["Si", 0.8333, 0.5, 0.4061], ["Si", 0.0, 0.8333, 0.4061], ["Si", 0.0, 0.3333, 0.4061], ["C", 1.0, 0.5, 0.3934], ["C", 0.1667, 0.8333, 0.3934], ["C", 0.0, 0.0, 0.3934], ["C", 0.1667, 0.3333, 0.3934], ["C", 0.3333, 0.6667, 0.3934], ["C", 0.3333, 0.1667, 0.3934], ["C", 0.5, 0.5, 0.3934], ["C", 0.6667, 0.8333, 0.3934], ["C", 0.5, 1.0, 0.3934], ["C", 0.6667, 0.3333, 0.3934], ["C", 0.8333, 0.6667, 0.3934], ["C", 0.8333, 0.1667, 0.3934], ["Si", 1.0, 0.5, 0.3546], ["Si", 0.1667, 0.8333, 0.3546], ["Si", 0.0, 0.0, 0.3546], ["Si", 0.1667, 0.3333, 0.3546], ["Si", 0.3333, 0.6667, 0.3546], ["Si", 0.3333, 0.1667, 0.3546], ["Si", 0.5, 0.5, 0.3546], ["Si", 0.6667, 0.8333, 0.3546], ["Si", 0.5, 1.0, 0.3546], ["Si", 0.6667, 0.3333, 0.3546], ["Si", 0.8333, 0.6667, 0.3546], ["Si", 0.8333, 0.1667, 0.3546], ["C", 0.1667, 0.6667, 0.3417], ["C", 0.3333, 0.0, 0.3417], ["C", 0.1667, 0.1667, 0.3417], ["C", 0.3333, 0.5, 0.3417], ["C", 0.5, 0.8333, 0.3417], ["C", 0.5, 0.3333, 0.3417], ["C", 0.6667, 0.6667, 0.3417], ["C", 0.8333, 0.0, 0.3417], ["C", 0.6667, 0.1667, 0.3417], ["C", 0.8333, 0.5, 0.3417], ["C", 0.0, 0.8333, 0.3417], ["C", 0.0, 0.3333, 0.3417], ["H", 0.1667, 0.6667, 0.3198], ["H", 0.3333, 0.0, 0.3198], ["H", 0.1667, 0.1667, 0.3198], ["H", 0.3333, 0.5, 0.3198], ["H", 0.5, 0.8333, 0.3198], ["H", 0.5, 0.3333, 0.3198], ["H", 0.6667, 0.6667, 0.3198], ["H", 0.8333, 0.0, 0.3198], ["H", 0.6667, 0.1667, 0.3198], ["H", 0.8333, 0.5, 0.3198], ["H", 0.0, 0.8333, 0.3198], ["H", 0.0, 0.3333, 0.3198], ["Si", 0.9993, 0.5023, 0.0008], ["Si", 0.1632, 0.8361, 0.0], ["Si", 0.9965, 0.0023, 0.9998], ["Si", 0.1654, 0.3363, 0.0], ["Si", 0.3329, 0.6676, 0.0001], ["Si", 0.3294, 0.1644, 1.0], ["Si", 0.4986, 0.4988, 0.0002], ["Si", 0.6626, 0.8336, 0.9986], ["Si", 0.4968, 0.9971, 0.996], ["Si", 0.665, 0.3332, 0.9996], ["Si", 0.8308, 0.6649, 0.0005], ["Si", 0.8323, 0.1687, 0.0009], ["C", 0.166, 0.6698, 0.0127], ["C", 0.3311, 0.9994, 0.0122], ["C", 0.1643, 0.1683, 0.0127], ["C", 0.333, 0.5001, 0.0128], ["C", 0.4987, 0.833, 0.0123], ["C", 0.4974, 0.3316, 0.0124], ["C", 0.6649, 0.6671, 0.0122], ["C", 0.8297, 0.9991, 0.0126], ["C", 0.6637, 0.1666, 0.0118], ["C", 0.8316, 0.4993, 0.0132], ["C", 0.996, 0.8343, 0.0127], ["C", 0.0002, 0.3365, 0.0133], ["Si", 0.167, 0.6678, 0.0514], ["Si", 0.3334, 0.9997, 0.0509], ["Si", 0.1663, 0.167, 0.0514], ["Si", 0.3335, 0.5, 0.0515], ["Si", 0.5, 0.8338, 0.0509], ["Si", 0.4994, 0.3326, 0.0513], ["Si", 0.6663, 0.6671, 0.0512], ["Si", 0.8323, 0.9994, 0.0513], ["Si", 0.6655, 0.1662, 0.0508], ["Si", 0.8329, 0.4994, 0.0517], ["Si", 0.9994, 0.8337, 0.0515], ["Si", 0.0001, 0.334, 0.0517], ["C", 0.1667, 0.5, 0.0643], ["C", 0.3333, 0.8333, 0.0643], ["C", 0.1667, 1.0, 0.0643], ["C", 0.3333, 0.3333, 0.0643], ["C", 0.5, 0.6667, 0.0643], ["C", 0.5, 0.1667, 0.0643], ["C", 0.6667, 0.5, 0.0643], ["C", 0.8333, 0.8333, 0.0643], ["C", 0.6667, 1.0, 0.0643], ["C", 0.8333, 0.3333, 0.0643], ["C", 0.0, 0.6667, 0.0643], ["C", 0.0, 0.1667, 0.0643], ["Si", 0.1667, 0.5, 0.103], ["Si", 0.3333, 0.8333, 0.103], ["Si", 0.1667, 1.0, 0.103], ["Si", 0.3333, 0.3333, 0.103], ["Si", 0.5, 0.6667, 0.103], ["Si", 0.5, 0.1667, 0.103], ["Si", 0.6667, 0.5, 0.103], ["Si", 0.8333, 0.8333, 0.103], ["Si", 0.6667, 1.0, 0.103], ["Si", 0.8333, 0.3333, 0.103], ["Si", 0.0, 0.6667, 0.103], ["Si", 0.0, 0.1667, 0.103], ["C", 0.1667, 0.6667, 0.1159], ["C", 0.3333, 0.0, 0.1159], ["C", 0.1667, 0.1667, 0.1159], ["C", 0.3333, 0.5, 0.1159], ["C", 0.5, 0.8333, 0.1159], ["C", 0.5, 0.3333, 0.1159], ["C", 0.6667, 0.6667, 0.1159], ["C", 0.8333, 0.0, 0.1159], ["C", 0.6667, 0.1667, 0.1159], ["C", 0.8333, 0.5, 0.1159], ["C", 0.0, 0.8333, 0.1159], ["C", 0.0, 0.3333, 0.1159], ["Si", 0.1667, 0.6667, 0.1546], ["Si", 0.3333, 0.0, 0.1546], ["Si", 0.1667, 0.1667, 0.1546], ["Si", 0.3333, 0.5, 0.1546], ["Si", 0.5, 0.8333, 0.1546], ["Si", 0.5, 0.3333, 0.1546], ["Si", 0.6667, 0.6667, 0.1546], ["Si", 0.8333, 0.0, 0.1546], ["Si", 0.6667, 0.1667, 0.1546], ["Si", 0.8333, 0.5, 0.1546], ["Si", 0.0, 0.8333, 0.1546], ["Si", 0.0, 0.3333, 0.1546], ["C", 1.0, 0.5, 0.1673], ["C", 0.1667, 0.8333, 0.1673], ["C", 0.0, 0.0, 0.1673], ["C", 0.1667, 0.3333, 0.1673], ["C", 0.3333, 0.6667, 0.1673], ["C", 0.3333, 0.1667, 0.1673], ["C", 0.5, 0.5, 0.1673], ["C", 0.6667, 0.8333, 0.1673], ["C", 0.5, 1.0, 0.1673], ["C", 0.6667, 0.3333, 0.1673], ["C", 0.8333, 0.6667, 0.1673], ["C", 0.8333, 0.1667, 0.1673], ["Si", 1.0, 0.5, 0.2061], ["Si", 0.1667, 0.8333, 0.2061], ["Si", 0.0, 0.0, 0.2061], ["Si", 0.1667, 0.3333, 0.2061], ["Si", 0.3333, 0.6667, 0.2061], ["Si", 0.3333, 0.1667, 0.2061], ["Si", 0.5, 0.5, 0.2061], ["Si", 0.6667, 0.8333, 0.2061], ["Si", 0.5, 1.0, 0.2061], ["Si", 0.6667, 0.3333, 0.2061], ["Si", 0.8333, 0.6667, 0.2061], ["Si", 0.8333, 0.1667, 0.2061], ["C", 0.1667, 0.6667, 0.219], ["C", 0.3333, 0.0, 0.219], ["C", 0.1667, 0.1667, 0.219], ["C", 0.3333, 0.5, 0.219], ["C", 0.5, 0.8333, 0.219], ["C", 0.5, 0.3333, 0.219], ["C", 0.6667, 0.6667, 0.219], ["C", 0.8333, 0.0, 0.219], ["C", 0.6667, 0.1667, 0.219], ["C", 0.8333, 0.5, 0.219], ["C", 0.0, 0.8333, 0.219], ["C", 0.0, 0.3333, 0.219], ["H", 0.1667, 0.6667, 0.2409], ["H", 0.3333, 0.0, 0.2409], ["H", 0.1667, 0.1667, 0.2409], ["H", 0.3333, 0.5, 0.2409], ["H", 0.5, 0.8333, 0.2409], ["H", 0.5, 0.3333, 0.2409], ["H", 0.6667, 0.6667, 0.2409], ["H", 0.8333, 0.0, 0.2409], ["H", 0.6667, 0.1667, 0.2409], ["H", 0.8333, 0.5, 0.2409], ["H", 0.0, 0.8333, 0.2409], ["H", 0.0, 0.3333, 0.2409], ["O", 0.8344, 0.5492, 0.9182], ["O", 0.7104, 0.5538, 0.8689], ["Nb", 0.0051, 0.8319, 0.6197], ["O", 0.9957, 0.8226, 0.9207], ["Ti", 0.3139, 0.5098, 0.6161], ["N", 0.6983, 0.3398, 0.6906], ["O", 0.6647, 0.3554, 0.9659], ["O", 0.4807, 0.9956, 0.5937], ["O", 0.8775, 0.8022, 0.6992], ["O", 0.1938, 0.9105, 0.701], ["O", 0.76, 0.8352, 0.8871], ["Nb", 0.0391, 0.8877, 0.6791], ["O", 0.8423, 0.3364, 0.6441], ["N", 0.4909, 0.8133, 0.9037], ["Ti", 0.7041, 0.8022, 0.7132], ["O", 0.4324, 0.9362, 0.7379], ["O", 0.8672, 0.6905, 0.5941], ["O", 0.7929, 0.9216, 0.8258], ["N", 0.3795, 0.2205, 0.6904], ["Nb", 0.527, 0.3897, 0.8732], ["O", 0.0035, 0.0157, 0.966], ["O", 0.6568, 0.3584, 0.5925], ["Nb", 0.6557, 0.7162, 0.6341], ["O", 0.5051, 0.7178, 0.8455], ["O", 0.5388, 0.9807, 0.822], ["O", 0.4476, 0.6265, 0.6428], ["Nb", 0.9901, 0.364, 0.6217], ["O", 0.6107, 0.8886, 0.7767], ["N", 0.8713, 0.876, 0.641], ["Nb", 0.3974, 0.6375, 0.8777], ["O", 0.013, 0.2018, 0.6365], ["Nb", 0.7358, 0.6366, 0.7778], ["Ti", 0.4534, 0.6089, 0.6847], ["O", 0.354, 0.8621, 0.6439], ["Nb", 0.5632, 0.367, 0.7096], ["O", 0.6959, 0.185, 0.7617], ["O", 0.1352, 0.836, 0.9661], ["O", 0.6088, 0.6593, 0.7984], ["Nb", 0.6381, 0.4799, 0.9412], ["O", 0.9778, 0.8132, 0.861], ["Ti", 0.4264, 0.0562, 0.8299], ["O", 0.4953, 0.2441, 0.8499], ["Nb", 0.8468, 0.0318, 0.6245], ["O", 0.9163, 0.7711, 0.7941], ["O", 0.9871, 0.4858, 0.5929], ["Nb", 0.656, 0.1911, 0.6647], ["O", 0.5649, 0.5283, 0.6935], ["O", 0.1739, 0.8557, 0.5942], ["O", 0.4706, 0.1967, 0.737], ["Nb", 0.6598, 0.8449, 0.9255], ["O", 0.7382, 0.7354, 0.7456], ["O", 0.3956, 0.4477, 0.8673], ["O", 0.5196, 0.0427, 0.6883], ["O", 0.7351, 0.9772, 0.7225], ["Nb", 0.1731, 0.0225, 0.9404], ["Nb", 0.6147, 0.8461, 0.8158], ["O", 0.1606, 0.3452, 0.9661], ["O", 0.6714, 0.6598, 0.9232], ["Nb", 0.6016, 0.2853, 0.7716], ["O", 0.4901, 0.9854, 0.9641], ["O", 0.8513, 0.1765, 0.5943], ["O", 0.164, 0.4969, 0.6373], ["O", 0.0088, 0.5202, 0.9668], ["O", 0.7216, 0.0537, 0.6475], ["O", 0.5097, 0.4936, 0.9663], ["Nb", 0.3541, 0.9903, 0.6231], ["O", 0.3243, 0.5212, 0.9144], ["O", 0.3349, 0.6533, 0.5932], ["O", 0.4661, 0.1753, 0.7972], ["Nb", 0.1958, 0.5088, 0.9395], ["O", 0.0746, 0.0817, 0.6816], ["O", 0.2326, 0.9295, 0.8226], ["O", 0.0836, 0.0769, 0.8206], ["O", 0.7246, 0.4558, 0.792], ["Nb", 0.9947, 0.6608, 0.9413], ["O", 0.005, 0.7335, 0.6514], ["O", 0.0248, 0.3473, 0.9227], ["O", 0.2748, 0.4253, 0.686], ["Nb", 0.965, 0.1654, 0.9388], ["O", 0.344, 0.3415, 0.6361], ["Nb", 0.5172, 0.3462, 0.6189], ["O", 0.8535, 0.1774, 0.9681], ["O", 0.3098, 0.1512, 0.9662], ["O", 0.319, 0.6434, 0.967], ["O", 0.3638, 0.1846, 0.5939], ["O", 0.4104, 0.99, 0.8679], ["Ti", 0.3858, 0.0302, 0.7128], ["O", 0.9945, 0.9951, 0.5946], ["O", 0.1631, 0.3566, 0.5932], ["O", 0.6509, 0.5368, 0.6342], ["Nb", 0.2497, 0.2528, 0.6713], ["O", 0.8302, 0.6471, 0.9667], ["N", 0.6776, 0.837, 0.6012], ["Ti", 0.6184, 0.9937, 0.7488], ["O", 0.2805, 0.98, 0.9167], ["O", 0.4957, 0.7111, 0.7149], ["Nb", 0.0407, 0.9012, 0.824], ["O", 0.4744, 0.49, 0.5933], ["O", 0.5299, 0.3543, 0.912], ["Nb", 0.3394, 0.8612, 0.8952], ["O", 0.6598, 0.8297, 0.9649], ["N", 0.5144, 0.1876, 0.6394], ["O", 0.1572, 0.6645, 0.9242], ["N", 0.2575, 0.6869, 0.873], ["O", 0.6282, 0.455, 0.7471], ["N", 0.8021, 0.0346, 0.9199], ["Nb", 0.8448, 0.7287, 0.8898], ["O", 0.1223, 0.1368, 0.921], ["O", 0.6449, 0.7714, 0.6722], ["O", 0.1812, 0.9971, 0.6386]]}, "structure_after_r2scan": {"lattice_angstrom": [[9.228, 5.328, 0.0], [-9.228, 5.328, 0.0], [0.0, 0.0, 48.877]], "sites_fractional": [["Si", 0.9986, 0.499, 0.5601], ["Si", 0.1696, 0.8377, 0.56], ["Si", 0.0009, 0.0016, 0.5611], ["Si", 0.1667, 0.3376, 0.5602], ["Si", 0.3347, 0.6673, 0.5604], ["Si", 0.3378, 0.1711, 0.5606], ["Si", 0.4977, 0.5013, 0.5602], ["Si", 0.6679, 0.8336, 0.5647], ["Si", 0.4986, 0.0003, 0.5608], ["Si", 0.6662, 0.338, 0.5599], ["Si", 0.837, 0.6694, 0.5605], ["Si", 0.8357, 0.1687, 0.5606], ["C", 0.1671, 0.6684, 0.5485], ["C", 0.3346, 0.003, 0.5474], ["C", 0.1682, 0.1692, 0.5489], ["C", 0.3334, 0.5016, 0.5469], ["C", 0.5028, 0.8348, 0.549], ["C", 0.5003, 0.3368, 0.547], ["C", 0.6679, 0.6685, 0.5494], ["C", 0.8325, 0.9998, 0.549], ["C", 0.6675, 0.1689, 0.5489], ["C", 0.8343, 0.5025, 0.5476], ["C", 0.0021, 0.8361, 0.5476], ["C", 0.9997, 0.334, 0.5471], ["Si", 0.1667, 0.6669, 0.5094], ["Si", 0.3334, 0.0005, 0.5091], ["Si", 0.1669, 0.167, 0.5096], ["Si", 0.3333, 0.5, 0.5089], ["Si", 0.5012, 0.8335, 0.5099], ["Si", 0.4998, 0.3339, 0.5089], ["Si", 0.6668, 0.6674, 0.5099], ["Si", 0.8324, 0.9992, 0.5098], ["Si", 0.6667, 0.1669, 0.5096], ["Si", 0.8333, 0.5005, 0.5091], ["Si", 0.0004, 0.8339, 0.5091], ["Si", 0.9998, 0.3331, 0.5089], ["C", 0.1667, 0.5, 0.4964], ["C", 0.3333, 0.8333, 0.4964], ["C", 0.1667, 1.0, 0.4964], ["C", 0.3333, 0.3333, 0.4964], ["C", 0.5, 0.6667, 0.4964], ["C", 0.5, 0.1667, 0.4964], ["C", 0.6667, 0.5, 0.4964], ["C", 0.8333, 0.8333, 0.4964], ["C", 0.6667, 1.0, 0.4964], ["C", 0.8333, 0.3333, 0.4964], ["C", 0.0, 0.6667, 0.4964], ["C", 0.0, 0.1667, 0.4964], ["Si", 0.1667, 0.5, 0.4576], ["Si", 0.3333, 0.8333, 0.4576], ["Si", 0.1667, 1.0, 0.4576], ["Si", 0.3333, 0.3333, 0.4576], ["Si", 0.5, 0.6667, 0.4576], ["Si", 0.5, 0.1667, 0.4576], ["Si", 0.6667, 0.5, 0.4576], ["Si", 0.8333, 0.8333, 0.4576], ["Si", 0.6667, 1.0, 0.4576], ["Si", 0.8333, 0.3333, 0.4576], ["Si", 0.0, 0.6667, 0.4576], ["Si", 0.0, 0.1667, 0.4576], ["C", 0.1667, 0.6667, 0.4447], ["C", 0.3333, 0.0, 0.4447], ["C", 0.1667, 0.1667, 0.4447], ["C", 0.3333, 0.5, 0.4447], ["C", 0.5, 0.8333, 0.4447], ["C", 0.5, 0.3333, 0.4447], ["C", 0.6667, 0.6667, 0.4447], ["C", 0.8333, 0.0, 0.4447], ["C", 0.6667, 0.1667, 0.4447], ["C", 0.8333, 0.5, 0.4447], ["C", 0.0, 0.8333, 0.4447], ["C", 0.0, 0.3333, 0.4447], ["Si", 0.1667, 0.6667, 0.4061], ["Si", 0.3333, 0.0, 0.4061], ["Si", 0.1667, 0.1667, 0.4061], ["Si", 0.3333, 0.5, 0.4061], ["Si", 0.5, 0.8333, 0.4061], ["Si", 0.5, 0.3333, 0.4061], ["Si", 0.6667, 0.6667, 0.4061], ["Si", 0.8333, 0.0, 0.4061], ["Si", 0.6667, 0.1667, 0.4061], ["Si", 0.8333, 0.5, 0.4061], ["Si", 0.0, 0.8333, 0.4061], ["Si", 0.0, 0.3333, 0.4061], ["C", 1.0, 0.5, 0.3934], ["C", 0.1667, 0.8333, 0.3934], ["C", 0.0, 0.0, 0.3934], ["C", 0.1667, 0.3333, 0.3934], ["C", 0.3333, 0.6667, 0.3934], ["C", 0.3333, 0.1667, 0.3934], ["C", 0.5, 0.5, 0.3934], ["C", 0.6667, 0.8333, 0.3934], ["C", 0.5, 1.0, 0.3934], ["C", 0.6667, 0.3333, 0.3934], ["C", 0.8333, 0.6667, 0.3934], ["C", 0.8333, 0.1667, 0.3934], ["Si", 1.0, 0.5, 0.3546], ["Si", 0.1667, 0.8333, 0.3546], ["Si", 0.0, 0.0, 0.3546], ["Si", 0.1667, 0.3333, 0.3546], ["Si", 0.3333, 0.6667, 0.3546], ["Si", 0.3333, 0.1667, 0.3546], ["Si", 0.5, 0.5, 0.3546], ["Si", 0.6667, 0.8333, 0.3546], ["Si", 0.5, 1.0, 0.3546], ["Si", 0.6667, 0.3333, 0.3546], ["Si", 0.8333, 0.6667, 0.3546], ["Si", 0.8333, 0.1667, 0.3546], ["C", 0.1667, 0.6667, 0.3417], ["C", 0.3333, 0.0, 0.3417], ["C", 0.1667, 0.1667, 0.3417], ["C", 0.3333, 0.5, 0.3417], ["C", 0.5, 0.8333, 0.3417], ["C", 0.5, 0.3333, 0.3417], ["C", 0.6667, 0.6667, 0.3417], ["C", 0.8333, 0.0, 0.3417], ["C", 0.6667, 0.1667, 0.3417], ["C", 0.8333, 0.5, 0.3417], ["C", 0.0, 0.8333, 0.3417], ["C", 0.0, 0.3333, 0.3417], ["H", 0.1667, 0.6667, 0.3198], ["H", 0.3333, 0.0, 0.3198], ["H", 0.1667, 0.1667, 0.3198], ["H", 0.3333, 0.5, 0.3198], ["H", 0.5, 0.8333, 0.3198], ["H", 0.5, 0.3333, 0.3198], ["H", 0.6667, 0.6667, 0.3198], ["H", 0.8333, 0.0, 0.3198], ["H", 0.6667, 0.1667, 0.3198], ["H", 0.8333, 0.5, 0.3198], ["H", 0.0, 0.8333, 0.3198], ["H", 0.0, 0.3333, 0.3198], ["Si", 0.0001, 0.4992, 0.0012], ["Si", 0.1639, 0.8329, 0.0005], ["Si", 0.9975, 0.9994, 0.9999], ["Si", 0.1663, 0.3331, 0.0005], ["Si", 0.3333, 0.6647, 0.0002], ["Si", 0.3298, 0.1608, 0.0001], ["Si", 0.4997, 0.4958, 0.0002], ["Si", 0.6634, 0.8307, 0.9988], ["Si", 0.497, 0.9945, 0.9964], ["Si", 0.666, 0.3298, 0.0003], ["Si", 0.8315, 0.6618, 0.0007], ["Si", 0.8333, 0.1654, 0.0007], ["C", 0.1668, 0.6672, 0.0128], ["C", 0.3316, 0.9969, 0.0124], ["C", 0.1651, 0.1657, 0.0127], ["C", 0.3342, 0.4978, 0.0127], ["C", 0.4991, 0.8305, 0.0122], ["C", 0.4978, 0.3286, 0.0125], ["C", 0.6657, 0.6645, 0.0121], ["C", 0.8306, 0.9966, 0.0125], ["C", 0.6651, 0.1636, 0.0118], ["C", 0.8325, 0.4969, 0.0134], ["C", 0.9965, 0.8317, 0.0127], ["C", 0.0005, 0.3335, 0.0133], ["Si", 0.1672, 0.6674, 0.0515], ["Si", 0.3333, 0.9992, 0.051], ["Si", 0.1663, 0.1664, 0.0514], ["Si", 0.3338, 0.4996, 0.0515], ["Si", 0.5, 0.8331, 0.0508], ["Si", 0.4993, 0.332, 0.0514], ["Si", 0.6663, 0.6666, 0.0512], ["Si", 0.8324, 0.9989, 0.0512], ["Si", 0.6659, 0.1657, 0.0508], ["Si", 0.8332, 0.4991, 0.0518], ["Si", 0.9992, 0.8333, 0.0515], ["Si", 1.0, 0.3335, 0.0517], ["C", 0.1667, 0.5, 0.0643], ["C", 0.3333, 0.8333, 0.0643], ["C", 0.1667, 1.0, 0.0643], ["C", 0.3333, 0.3333, 0.0643], ["C", 0.5, 0.6667, 0.0643], ["C", 0.5, 0.1667, 0.0643], ["C", 0.6667, 0.5, 0.0643], ["C", 0.8333, 0.8333, 0.0643], ["C", 0.6667, 1.0, 0.0643], ["C", 0.8333, 0.3333, 0.0643], ["C", 0.0, 0.6667, 0.0643], ["C", 0.0, 0.1667, 0.0643], ["Si", 0.1667, 0.5, 0.103], ["Si", 0.3333, 0.8333, 0.103], ["Si", 0.1667, 1.0, 0.103], ["Si", 0.3333, 0.3333, 0.103], ["Si", 0.5, 0.6667, 0.103], ["Si", 0.5, 0.1667, 0.103], ["Si", 0.6667, 0.5, 0.103], ["Si", 0.8333, 0.8333, 0.103], ["Si", 0.6667, 1.0, 0.103], ["Si", 0.8333, 0.3333, 0.103], ["Si", 0.0, 0.6667, 0.103], ["Si", 0.0, 0.1667, 0.103], ["C", 0.1667, 0.6667, 0.1159], ["C", 0.3333, 0.0, 0.1159], ["C", 0.1667, 0.1667, 0.1159], ["C", 0.3333, 0.5, 0.1159], ["C", 0.5, 0.8333, 0.1159], ["C", 0.5, 0.3333, 0.1159], ["C", 0.6667, 0.6667, 0.1159], ["C", 0.8333, 0.0, 0.1159], ["C", 0.6667, 0.1667, 0.1159], ["C", 0.8333, 0.5, 0.1159], ["C", 0.0, 0.8333, 0.1159], ["C", 0.0, 0.3333, 0.1159], ["Si", 0.1667, 0.6667, 0.1546], ["Si", 0.3333, 0.0, 0.1546], ["Si", 0.1667, 0.1667, 0.1546], ["Si", 0.3333, 0.5, 0.1546], ["Si", 0.5, 0.8333, 0.1546], ["Si", 0.5, 0.3333, 0.1546], ["Si", 0.6667, 0.6667, 0.1546], ["Si", 0.8333, 0.0, 0.1546], ["Si", 0.6667, 0.1667, 0.1546], ["Si", 0.8333, 0.5, 0.1546], ["Si", 0.0, 0.8333, 0.1546], ["Si", 0.0, 0.3333, 0.1546], ["C", 1.0, 0.5, 0.1673], ["C", 0.1667, 0.8333, 0.1673], ["C", 0.0, 0.0, 0.1673], ["C", 0.1667, 0.3333, 0.1673], ["C", 0.3333, 0.6667, 0.1673], ["C", 0.3333, 0.1667, 0.1673], ["C", 0.5, 0.5, 0.1673], ["C", 0.6667, 0.8333, 0.1673], ["C", 0.5, 1.0, 0.1673], ["C", 0.6667, 0.3333, 0.1673], ["C", 0.8333, 0.6667, 0.1673], ["C", 0.8333, 0.1667, 0.1673], ["Si", 1.0, 0.5, 0.2061], ["Si", 0.1667, 0.8333, 0.2061], ["Si", 0.0, 0.0, 0.2061], ["Si", 0.1667, 0.3333, 0.2061], ["Si", 0.3333, 0.6667, 0.2061], ["Si", 0.3333, 0.1667, 0.2061], ["Si", 0.5, 0.5, 0.2061], ["Si", 0.6667, 0.8333, 0.2061], ["Si", 0.5, 1.0, 0.2061], ["Si", 0.6667, 0.3333, 0.2061], ["Si", 0.8333, 0.6667, 0.2061], ["Si", 0.8333, 0.1667, 0.2061], ["C", 0.1667, 0.6667, 0.219], ["C", 0.3333, 0.0, 0.219], ["C", 0.1667, 0.1667, 0.219], ["C", 0.3333, 0.5, 0.219], ["C", 0.5, 0.8333, 0.219], ["C", 0.5, 0.3333, 0.219], ["C", 0.6667, 0.6667, 0.219], ["C", 0.8333, 0.0, 0.219], ["C", 0.6667, 0.1667, 0.219], ["C", 0.8333, 0.5, 0.219], ["C", 0.0, 0.8333, 0.219], ["C", 0.0, 0.3333, 0.219], ["H", 0.1667, 0.6667, 0.2409], ["H", 0.3333, 0.0, 0.2409], ["H", 0.1667, 0.1667, 0.2409], ["H", 0.3333, 0.5, 0.2409], ["H", 0.5, 0.8333, 0.2409], ["H", 0.5, 0.3333, 0.2409], ["H", 0.6667, 0.6667, 0.2409], ["H", 0.8333, 0.0, 0.2409], ["H", 0.6667, 0.1667, 0.2409], ["H", 0.8333, 0.5, 0.2409], ["H", 0.0, 0.8333, 0.2409], ["H", 0.0, 0.3333, 0.2409], ["O", 0.8359, 0.5358, 0.9191], ["O", 0.7076, 0.531, 0.87], ["Nb", 0.0031, 0.8271, 0.6186], ["O", 0.9957, 0.8128, 0.9208], ["Ti", 0.3154, 0.5105, 0.6165], ["N", 0.6921, 0.3328, 0.6908], ["O", 0.6672, 0.3472, 0.9665], ["O", 0.482, 0.9933, 0.5939], ["O", 0.8984, 0.7939, 0.6997], ["O", 0.2064, 0.907, 0.6977], ["O", 0.766, 0.8193, 0.8858], ["Nb", 0.0541, 0.8911, 0.6773], ["O", 0.8405, 0.326, 0.6447], ["N", 0.495, 0.795, 0.9046], ["Ti", 0.7254, 0.763, 0.7155], ["O", 0.4047, 0.8896, 0.7376], ["O", 0.8596, 0.6838, 0.5943], ["O", 0.7886, 0.8923, 0.8214], ["N", 0.3805, 0.2362, 0.6896], ["Nb", 0.5281, 0.3616, 0.8736], ["O", 0.0058, 0.0102, 0.9659], ["O", 0.6551, 0.3531, 0.5931], ["Nb", 0.6551, 0.7044, 0.6332], ["O", 0.5139, 0.6875, 0.8467], ["O", 0.5447, 0.9453, 0.8224], ["O", 0.4526, 0.6274, 0.6437], ["Nb", 0.9888, 0.3574, 0.6215], ["O", 0.5733, 0.8172, 0.7751], ["N", 0.8677, 0.8685, 0.6406], ["Nb", 0.4058, 0.6144, 0.8792], ["O", 0.0093, 0.1954, 0.6364], ["Nb", 0.7405, 0.5825, 0.7792], ["Ti", 0.4668, 0.6197, 0.6871], ["O", 0.3559, 0.8626, 0.6447], ["Nb", 0.5557, 0.3536, 0.711], ["O", 0.6683, 0.1111, 0.7586], ["O", 0.136, 0.829, 0.9664], ["O", 0.618, 0.6111, 0.7999], ["Nb", 0.6393, 0.4676, 0.9418], ["O", 0.9838, 0.7787, 0.8611], ["Ti", 0.4345, 0.0209, 0.8306], ["O", 0.5006, 0.2162, 0.8505], ["Nb", 0.8418, 0.0233, 0.6241], ["O", 0.9236, 0.7111, 0.796], ["O", 0.9862, 0.4821, 0.5934], ["Nb", 0.6568, 0.1855, 0.665], ["O", 0.5735, 0.5398, 0.7038], ["O", 0.1735, 0.8519, 0.5941], ["O", 0.4682, 0.1673, 0.7353], ["Nb", 0.6673, 0.8321, 0.9258], ["O", 0.7557, 0.6925, 0.7477], ["O", 0.3948, 0.418, 0.869], ["O", 0.5409, 0.0322, 0.6905], ["O", 0.7551, 0.9344, 0.727], ["Nb", 0.1783, 0.0135, 0.9402], ["Nb", 0.6081, 0.8004, 0.8143], ["O", 0.1636, 0.3398, 0.9665], ["O", 0.6757, 0.6492, 0.9231], ["Nb", 0.5988, 0.2314, 0.7704], ["O", 0.4897, 0.984, 0.9646], ["O", 0.8508, 0.1738, 0.5945], ["O", 0.1632, 0.489, 0.6379], ["O", 0.0098, 0.5149, 0.9671], ["O", 0.7183, 0.0437, 0.6475], ["O", 0.5119, 0.4868, 0.9663], ["Nb", 0.3537, 0.9861, 0.6228], ["O", 0.33, 0.5046, 0.9165], ["O", 0.3354, 0.6533, 0.5937], ["O", 0.4663, 0.1331, 0.797], ["Nb", 0.1979, 0.4994, 0.9399], ["O", 0.0803, 0.0805, 0.6811], ["O", 0.246, 0.8806, 0.8228], ["O", 0.0851, 0.0172, 0.8187], ["O", 0.7363, 0.3981, 0.7902], ["Nb", 0.9957, 0.6541, 0.942], ["O", 0.0073, 0.7306, 0.65], ["O", 0.0269, 0.3398, 0.9232], ["O", 0.2851, 0.439, 0.6871], ["Nb", 0.9699, 0.1572, 0.9391], ["O", 0.3404, 0.3393, 0.6361], ["Nb", 0.5146, 0.3382, 0.6192], ["O", 0.8559, 0.1707, 0.9678], ["O", 0.3113, 0.1437, 0.9663], ["O", 0.3183, 0.6384, 0.967], ["O", 0.3617, 0.1833, 0.594], ["O", 0.4079, 0.9614, 0.869], ["Ti", 0.3926, 0.0009, 0.7131], ["O", 0.9957, 0.992, 0.5947], ["O", 0.1651, 0.3564, 0.5936], ["O", 0.6458, 0.5218, 0.6362], ["Nb", 0.2472, 0.264, 0.6715], ["O", 0.8317, 0.6415, 0.9668], ["N", 0.6778, 0.8345, 0.6009], ["Ti", 0.5915, 0.9148, 0.7452], ["O", 0.2822, 0.9645, 0.917], ["O", 0.5068, 0.7322, 0.716], ["Nb", 0.0536, 0.8464, 0.8235], ["O", 0.4807, 0.4953, 0.5942], ["O", 0.5334, 0.3392, 0.9131], ["Nb", 0.3386, 0.8346, 0.8968], ["O", 0.6601, 0.8232, 0.965], ["N", 0.5104, 0.1811, 0.6404], ["O", 0.1583, 0.6572, 0.924], ["N", 0.2655, 0.6608, 0.8746], ["O", 0.6155, 0.4117, 0.7502], ["N", 0.8122, 0.0201, 0.9198], ["Nb", 0.8465, 0.7104, 0.8895], ["O", 0.1296, 0.1316, 0.9214], ["O", 0.6555, 0.7489, 0.673], ["O", 0.1785, 0.9912, 0.6383]]}, "definitions": "The barrier for holes is the channel's valence edge less the insulator's, and that for electrons is the insulator's conduction edge less the channel's. By our own rule, the glass's valence edge passes over one filled level for every 20 anions, which in oxides usually puts it 0.2 to 0.7 eV under the highest, and with nitrogen can put it further. Its conduction edge passes over up to as many empty levels that are spread over fewer than ten atoms.", "run_times": ["r²SCAN and HSE06 on the channel's crystal (8 atoms): 8 s on 16 vCPUs (Intel Xeon).", "melt, quench and vibrations of the glass with PET-MAD, 6 runs (102 atoms): 1,437 to 2,042 s each on 4 vCPUs (AMD EPYC, Intel Xeon).", "r²SCAN relaxation of the glass in the DFT code, 6 runs (102 atoms): 473 to 756 s each on 16 vCPUs (AMD EPYC, Intel Xeon).", "levels of the glass in the DFT code, once with HSE06 and twice with dielectric-dependent PBE0, 6 runs (102 atoms): 294 to 626 s each on 16 vCPUs (AMD EPYC, Intel Xeon).", "melt and quench of the insulator on the channel with PET-MAD, 10 runs (278 atoms): 793 to 4,846 s each on 16 vCPUs (AMD EPYC, Intel Xeon).", "r²SCAN relaxation of the stack in the DFT code, 10 runs (374 atoms): 281 to 1,513 s each on 16 vCPUs (AMD EPYC, Intel Xeon)."]}